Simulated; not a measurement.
{"formula": "Be2PN3", "space_group": "Cmc2_1", "property": "point defect", "of": {"defect": "Al on Be's site"}, "method": {"name": "r²SCAN supercell at one k-point, searched from several starting structures in PBEsol, relaxed in VASP, given its energies by single points in our DFT code, corrected for its size, and set against HSE06's band edges", "program": "VASP 6.6.1 for the supercells' structures, with our DFT code for their energies, our DFT code for the band edges and the permittivity, and pydefect 0.10.1 for the correction", "known_error": "Twenty donors' levels were 0.15 eV from measured ones on average, but the seven deeper than 0.1 eV were 0.4 off and the worst 1.4; formation energies were 0.5 eV off for Schottky and Frenkel pairs, nearly all in halides, and a like calculation of neutral oxygen vacancies was 0.8 eV off. All those tests but the oxygen vacancies' had VASP's energies for the supercells, and not our DFT code's. The cells weren't relaxed again in our DFT code, which would usually change the energies only slightly."}, "notes": ["Charges from +1 to −1 were calculated, in a supercell of 96 atoms whose images lie 9.7 Å apart. There, at one mean-value k-point, away from Γ, VASP relaxed nine defect structures with PBEsol, and then, with r²SCAN, the best at each charge that the defect held. A relaxation stops, often at its first step in the second functional, once it is predicted to gain under 4 meV more in the first or 8 meV in the second, and that gain is counted. One that runs out of steps may have up to 50 meV left. The size correction (after Kumagai and Oba) uses a static permittivity of 8.3 to 9.4 by axis.", "The remaining notes are on the crystal's structure and ground state.", "The gap in r²SCAN is typically 20 to 30% too narrow, by our tests."], "caution": "Some of these results are doubtful; see the notes after them.", "values": {"host_band_gap_eV": 6.33, "stable_charges": null, "transition_levels": [{"charges": "+1/0", "above_valence_band_eV": null, "below_conduction_band_eV": null}], "formation_energy_with_fermi_level_at_valence_band_top_eV": {"+1": -2.24, "0": null}, "formation_energy_with_fermi_level_in_mid_gap_eV": 0.92, "growth_for_these_energies": {"favours_the_defect": "most", "chemical_potentials_from_elements_at_0_K_eV": {"Al": -2.23, "Be": -1.96}, "in_equilibrium_with": ["N₂ gas at 1000 K and 1 bar", "elemental P", "solid AlN from the Materials Project"]}}, "structure": {"cell": {"a": 8.428, "b": 4.873, "c": 4.564}, "sites": [["Be", "8b", 0.1714, 0.1613, 0], ["P", "4a", 0, 0.3236, 0.484], ["N", "4a", 0, 0.3509, 0.8554], ["N", "8b", 0.16, 0.1733, 0.3794]], "relaxed_in": "r²SCAN", "starting_structure": "a calculated one, made by putting other elements into a structure from the Materials Project or the Crystallography Open Database and relaxing it with the learned potential PET-OMat"}, "ground_state": {"method": "r²SCAN", "program": "our DFT code", "energy_above_hull_meV_per_atom": 0, "magnetic_order": "none"}, "notes_on_the_results": {"notes": ["Aligned by the mean electrostatic potential, HSE06's valence-band top lies 0.71 eV below r²SCAN's, and its conduction-band bottom 0.08 eV above r²SCAN's, whose gap is 5.53 eV with the supercell's settings. Unless it is said below, a deep level stays put while those edges move, so its depth changes by that edge's shift.", "The formation energies and levels are from single points in our DFT code with r²SCAN, at the same k-point, on the structures that VASP relaxed: the perfect cell's and the defect's at charges of +1, 0 and −1. The elements' energies are our DFT code's too, as the chemical potentials are. The structures, the spins, the orbitals that decide which states count and the trapped electron's binding are VASP's. So are r²SCAN's own gap and band edges above.", "The level (+1/0) isn't settled: at a charge of 0, the search for a trapped electron found only one that has at most a quarter of its orbital on any one atom, and whose depth this method can't give. Such a carrier can still be a small polaron that one atom shares with its neighbours. By r²SCAN or r²SCAN+rVV10, with the self-interaction taken out, most that we examined had over two thirds of their orbital on seven atoms. Whatever that state's energy, the charges +1 and −1 cross 5.40 eV above the valence-band top and 0.93 eV below the conduction-band bottom, so the donor level is at least that deep.", "At a charge of +1, it has 4 N at 1.81 to 1.87 Å, where Be had 4 N at 1.72 to 1.84 Å. At a charge of −1, it has 4 N at 1.86 to 1.90 Å and 1 P at 2.22 Å, where Be had 4 N at 1.72 to 1.84 Å.", "These further numbers aren't settled. A state at a charge of 0 isn't counted, since a carrier might trap itself more deeply. If it is counted, then by r²SCAN's own states, at +1, 0 and −1, the metastable (+1/0) lies 0.67 eV below the conduction-band bottom. At a charge of 0 the search for a trapped electron found one that is bound by 1.20 eV, but only 24% of it lies on its leading atom. The distortion that traps the electron costs 2.10 eV, so that its light would peak at 3.03 eV.", "Whether a charge more negative than 0 is stable isn't known, since that turns on an energy that this method can't give.", "These numbers aren't settled, and are only for information. The charges that came out stable are +1 and −1. With the Fermi level at the valence-band top, the formation energy came out at 3.99 eV or less at a charge of 0 and 8.55 eV at −1. A bound isn't a run's energy, but that of the next charge with a weakly bound carrier added. Counted from the valence-band top, the runs put the level (+1/−1) at 5.40 eV.", "N₂ is taken as no richer than at 1000 K and 1 bar, and all else is at 0 K. With the Fermi level less than 2.24 eV above the valence-band top its energy is below zero, so it would form until it had pushed the Fermi level back.", "Only the nearest neighbours are listed, so longer bonds may be left out. HSE06 often makes so wide a gap too narrow, by a few tenths of an eV or, in the widest, by over 2 eV, so levels may lie further from one edge or both than is given, and one just inside the true gap may be missed. The edges' error also passes into the formation energies of charged states, and of those with a shallow or localised carrier."]}, "run_times": {"this_property": ["Our DFT code, r²SCAN single point (12 atoms, 90 k-points): 3 s on 4 vCPUs (AMD EPYC 9R45).", "Our DFT code, HSE06 single point with band energies (12 atoms, 64 k-points, bands at 4 k-points): 15 s on 16 vCPUs (AMD EPYC).", "Our DFT code, r²SCAN single point with band energies (12 atoms, 216 k-points, bands at 4 k-points): 4 s on 4 vCPUs (AMD EPYC 9R45).", "Our DFT code, r²SCAN DFPT Γ-point phonons, permittivity and Born charges with their ground state (12 atoms, 90 k-points, further k-points of its own for the field's response): 14 s on 16 vCPUs (AMD EPYC).", "pydefect, finite-size charge corrections, 14 runs: 2 to 3 s each on 4 vCPUs (Intel Xeon), summing to 29 s.", "Our DFT code, r²SCAN single point, 4 runs (96 atoms, 1 k-point): from 16 s (charged cell) to 33 s (spin-polarised) on 4 vCPUs (Intel Xeon), summing to 84 s.", "Its runs, timed or not, include those on the perfect crystal, and any on an element, but not those behind its hull of competing phases."]}}